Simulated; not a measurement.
{"formula": "Cs5Au4I", "space_group": "P4/mmm", "property": "Mössbauer parameters", "of": {"nucleus": "197Au"}, "method": {"name": "r²SCAN", "program": "dft", "known_error": "Those of linear gold(I) were 11 to 38% too small, and those of square-planar gold(III) up to 1.9 mm/s off, most of all where the measured one is near zero."}, "notes": ["Spin–orbit coupling is left out, which can move the gradients at and beside Au and I. In our tests it moved some heavy elements' by next to nothing, and Bi's in Bi₂Se₃ by over half.", "The line was fitted to shifts from −1.47 to +2.45 mm/s, so one outside that range may be further off.", "The remaining notes are on the crystal's structure and ground state.", "In an intermetallic compound, boride, carbide or silicide of a transition metal, the gap in r²SCAN can be too wide as well as too narrow."], "structure": {"cell": {"a": 4.361, "c": 21.632}, "sites": [["Cs", "1a", 0, 0, 0], ["Cs", "2g", 0, 0, 0.1942], ["Cs", "2g", 0, 0, 0.3902], ["Au", "2h", 0.5, 0.5, 0.0972], ["Au", "2h", 0.5, 0.5, 0.2903], ["I", "1d", 0.5, 0.5, 0.5]], "relaxed_in": "r²SCAN", "starting_structure": "a calculated one from the Alexandria database"}, "values": {"sites": {"Au1": {"isomer_shift_mm_per_s": null, "quadrupole_splitting_mm_per_s": -0.17, "Vzz_1e21_V_per_m2": -1.57, "asymmetry": 0, "Vzz_axis": "along c"}, "Au2": {"isomer_shift_mm_per_s": null, "quadrupole_splitting_mm_per_s": -0.1, "Vzz_1e21_V_per_m2": -0.93, "asymmetry": 0, "Vzz_axis": "along c"}}}, "ground_state": {"method": "r²SCAN", "program": "dft", "energy_above_hull_meV_per_atom": 13, "magnetic_order": "none"}, "notes_on_the_results": {"notes": ["The parameters are for atoms at rest. Velocities are for the γ ray of 77.3 keV. The splitting has the sign of eQVzz, for the ground level's tabulated quadrupole moment Q of +547 mb (Stone, IAEA, INDC(NDS)-0833, 2021). A site's number counts its element's sites in the structure's order.", "At Au1 the isomer shift comes out as +8.25 mm/s.", "At Au2 the isomer shift comes out as +8.30 mm/s.", "By Löwdin's projections in the DFT code, Au1's d orbitals hold 9.83 electrons, and dxy + dx²−y² − (dxz + dyz)/2 − dz² is 0.00, with z along the axis of Vzz; Au2's d orbitals hold 9.83 electrons, and dxy + dx²−y² − (dxz + dyz)/2 − dz² is 0.00, with z along the axis of Vzz. These counts move charge from anions to cations, so they compare only between sites with like neighbours, and to about 0.03 electron. A positive imbalance makes Vzz more positive, but uneven p orbitals, which aren't counted, often outweigh it.", "The isomer shift is against a source in Pt, from the density at the nucleus by a straight line that is fitted to the measured shifts of 12 sites. It misses those by nearly a fifth of their range, so the shift isn't given as a value."]}, "run_times": {"this_property": ["r²SCAN single point with electric field gradients (10 atoms, 98 k-points): 20 s on 4 vCPUs (Intel Xeon).", "r²SCAN single point (10 atoms, 98 k-points): 19 s on 4 vCPUs (Intel Xeon).", "Together these used 2.6 vCPU-minutes."]}}